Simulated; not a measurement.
{"formula": "La3SiO2N3", "space_group": "Fmm2", "property": "phonon spectrum", "method": {"name": "harmonic phonons by finite displacements in r²SCAN", "program": "Our DFT code for the forces and phonopy 4.13 for the interpolation, with our own scripts for the force constants and sums", "known_error": "In our tests of r²SCAN, 11 of 136 crystals with a measured structure had an imaginary mode, and in 7 crystals whose lowest mode was at 20i to 73i cm⁻¹, VASP's lay within 9 cm⁻¹ of it."}, "notes": ["The force constants are from frozen waves at 5 distinct wavevectors, on a superlattice that is at least 13 Å across.", "The LO–TO splitting is from Born charges and ε∞ found by perturbation theory in our DFT code with r²SCAN.", "The optical frequencies at Γ are without the shift of the longitudinal modes.", "The zone's boundary is listed only where a wave doubles the cell.", "The dispersion's lines are in the reciprocal axes of the conventional cell, and run from Γ up to the wave that doubles the primitive cell. A point with * is interpolated, which is least sure for the lowest branches, and can make a real mode imaginary. At ζ = 0 the longitudinal modes have their shift for that direction.", "A negative frequency is an imaginary one.", "Wavevectors q are in the reciprocal axes of the conventional cell.", "The remaining notes are on the crystal's structure and ground state.", "The gap in r²SCAN is typically 20 to 30% too narrow, by our tests."], "caution": "Some of these results are doubtful; see the notes after them.", "structure": {"cell": {"a": 9.701, "b": 11.125, "c": 9.554}, "sites": [["La", "4a", 0, 0, 0], ["La", "4a", 0, 0, 0.3452], ["La", "8b", 0.25, 0.25, 0.417], ["La", "8d", 0.1783, 0, 0.6773], ["Si", "8c", 0, 0.2477, 0.1804], ["O", "8c", 0, 0.1543, 0.5406], ["O", "8d", 0.2424, 0, 0.4273], ["N", "8c", 0, 0.1511, 0.8174], ["N", "16e", 0.1403, 0.1514, 0.1787]], "relaxed_in": "r²SCAN", "starting_structure": "a calculated one from the Materials Project"}, "values": {"has_imaginary_modes": true, "most_imaginary_frequency_cm-1": -92, "most_imaginary_at": "q = (0, 1, 0)", "highest_frequency_cm-1": 915, "optical_frequencies_at_gamma_cm-1": [45, 55, 56, 65, 85, 89, 107, 120, 128, 131, 136, 142, 148, 164, 174, 174, 179, 180, 184, 188, 194, 207, 218, 223, 238, 250, 278, 304, 307, 312, 335, 337, 370, 391, 404, 430, 492, 502, 515, 516, 524, 528, 566, 670, 680, 773, 822, 824, 830, 832, 850], "highest_longitudinal_frequency_at_gamma_cm-1": 912, "frequencies_at_zone_boundary_cm-1": {"q = (0, 1, 0)": [-92, 77, 77, 77, 84, 85, 90, 90, 105, 113, 118, 125, 127, 137, 152, 167, 172, 178, 179, 189, 193, 197, 206, 210, 212, 222, 282, 282, 284, 303, 304, 304, 333, 334, 340, 399, 406, 427, 438, 474, 489, 501, 503, 521, 534, 536, 663, 706, 778, 822, 827, 833, 852, 915], "q = (1, 0, 0)": [38, 48, 58, 72, 76, 84, 105, 106, 109, 113, 118, 120, 136, 146, 147, 162, 163, 167, 178, 180, 185, 187, 194, 197, 242, 252, 264, 267, 282, 284, 293, 313, 317, 319, 346, 377, 383, 418, 424, 465, 487, 502, 525, 539, 551, 568, 676, 681, 776, 822, 829, 841, 843, 883], "q = (0, 0, 1)": [45, 51, 62, 70, 70, 84, 103, 106, 110, 112, 117, 119, 137, 141, 142, 154, 162, 166, 172, 176, 181, 190, 194, 208, 238, 253, 265, 268, 271, 288, 289, 317, 318, 323, 347, 374, 388, 403, 414, 479, 487, 507, 526, 532, 552, 568, 663, 715, 779, 821, 825, 830, 832, 881], "q = (1/2, 1/2, 1/2)": [53, 57, 69, 71, 84, 88, 93, 96, 101, 104, 125, 126, 132, 134, 141, 146, 162, 166, 178, 179, 195, 197, 210, 214, 227, 234, 246, 249, 260, 261, 306, 312, 353, 358, 368, 384, 398, 404, 425, 441, 502, 508, 527, 537, 540, 553, 668, 700, 777, 815, 827, 850, 854, 872]}, "dispersion_cm-1": {"(ζ, 0, 0)": {"ζ = 0": [0, 0, 0, 45, 56, 58, 65, 85, 96, 108, 120, 128, 131, 138, 142, 148, 174, 174, 178, 180, 184, 188, 194, 204, 207, 223, 238, 249, 278, 287, 307, 310, 312, 337, 370, 390, 391, 416, 430, 492, 502, 515, 524, 528, 551, 566, 670, 680, 773, 823, 830, 832, 850, 883], "ζ = 1/2*": [41, 45, 48, 65, 74, 81, 83, 88, 102, 112, 117, 120, 133, 139, 143, 158, 161, 169, 172, 180, 182, 195, 203, 214, 234, 236, 240, 246, 275, 279, 283, 302, 319, 350, 378, 390, 394, 401, 421, 468, 501, 507, 518, 537, 550, 573, 673, 681, 775, 824, 828, 834, 849, 883], "ζ = 1": [38, 48, 58, 72, 76, 84, 105, 106, 109, 113, 118, 120, 136, 146, 147, 162, 163, 167, 178, 180, 185, 187, 194, 197, 242, 252, 264, 267, 282, 284, 293, 313, 317, 319, 346, 377, 383, 418, 424, 465, 487, 502, 525, 539, 551, 568, 676, 681, 776, 822, 829, 841, 843, 883]}, "(0, ζ, 0)": {"ζ = 0": [0, 0, 0, 45, 55, 61, 85, 89, 107, 110, 120, 128, 132, 136, 142, 148, 164, 174, 174, 179, 180, 184, 188, 195, 207, 218, 237, 250, 278, 304, 307, 312, 335, 337, 360, 391, 393, 404, 430, 492, 503, 515, 516, 524, 547, 566, 677, 680, 773, 822, 824, 832, 850, 912], "ζ = 1/2*": [46, 50, 51, 64, 74, 79, 82, 91, 92, 105, 118, 122, 128, 130, 148, 162, 170, 173, 179, 186, 187, 188, 202, 205, 210, 211, 257, 266, 281, 300, 307, 309, 334, 337, 358, 393, 405, 411, 424, 489, 503, 505, 507, 522, 541, 551, 666, 697, 774, 824, 826, 833, 850, 913], "ζ = 1": [-92, 77, 77, 77, 84, 85, 90, 90, 105, 113, 118, 125, 127, 137, 152, 167, 172, 178, 179, 189, 193, 197, 206, 210, 212, 222, 282, 282, 284, 303, 304, 304, 333, 334, 340, 399, 406, 427, 438, 474, 489, 501, 503, 521, 534, 536, 663, 706, 778, 822, 827, 833, 852, 915]}, "(0, 0, ζ)": {"ζ = 0": [0, 0, 0, 45, 55, 56, 65, 89, 96, 107, 120, 128, 131, 136, 142, 148, 164, 174, 174, 179, 184, 186, 194, 207, 218, 223, 238, 250, 278, 296, 304, 307, 312, 335, 369, 370, 404, 429, 430, 492, 502, 516, 524, 528, 543, 566, 670, 714, 773, 822, 823, 830, 834, 878], "ζ = 1/2*": [46, 46, 51, 63, 78, 81, 84, 90, 95, 115, 117, 120, 131, 134, 150, 151, 162, 169, 171, 176, 176, 196, 202, 216, 229, 232, 241, 242, 270, 286, 299, 312, 314, 353, 384, 387, 390, 391, 422, 481, 489, 511, 529, 535, 540, 574, 667, 714, 776, 823, 824, 831, 832, 880], "ζ = 1": [45, 51, 62, 70, 70, 84, 103, 106, 110, 112, 117, 119, 137, 141, 142, 154, 162, 166, 172, 176, 181, 190, 194, 208, 238, 253, 265, 268, 271, 288, 289, 317, 318, 323, 347, 374, 388, 403, 414, 479, 487, 507, 526, 532, 552, 568, 663, 715, 779, 821, 825, 830, 832, 881]}}, "density_of_states": {"bin_width_cm-1": 50, "percent_of_modes": [1, 13, 13, 13, 9, 7, 6, 6, 5, 3, 8, 2, 0, 3, 1, 2, 6, 3, 0], "percent_imaginary": 0.2}, "mean_frequency_cm-1": null, "zero_point_energy_meV_per_atom": null, "vibrational_entropy_J_per_K_mol_atoms": null, "isochoric_heat_capacity_J_per_K_mol_atoms": null}, "ground_state": {"method": "r²SCAN", "program": "our DFT code", "energy_above_hull_meV_per_atom": 26, "magnetic_order": "none"}, "notes_on_the_results": {"notes": ["There are imaginary modes at 1 of the 5 wavevectors that were calculated. The lowest calculated mode is 92i cm⁻¹ at the zone-boundary point q = (0, 1, 0). It has 64% of its kinetic energy on O and 34% on N. O moves furthest. So the crystal would distort at 0 K, unless zero-point motion prevents it. Heat can make such a structure stable, which harmonic phonons can't show.", "The sums over the modes don't count as values, since they need every mode to be real. With every imaginary mode, which is 0.2% of all, taken as a real one of the same size, the sums over the zone give a mean frequency of 331 cm⁻¹, a zero-point energy of 61.5 meV per atom, and at 298 K an entropy of 23.7 and a heat capacity of 19.6 J/(K·mol of atoms). The lowest gap in the spectrum runs from 574 to 663 cm⁻¹."]}, "run_times": {"this_property": ["Our DFT code, r²SCAN single point (18 atoms, 128 k-points): 33 s on 4 vCPUs (AMD EPYC).", "Our DFT code, r²SCAN single point, 137 runs: from 15 s (18 atoms, 128 k-points) to 54 s (36 atoms, 64 k-points) on 16 vCPUs (AMD EPYC), summing to 72 min.", "Our DFT code, r²SCAN DFPT permittivity and Born charges with their ground state (18 atoms, 4×4×4 k-mesh, further k-points of its own for the field's response): 31 s on 16 vCPUs (AMD EPYC).", "phonopy, phonon spectrum and thermal properties from given force constants (18 atoms): 5 s on 4 vCPUs (AMD EPYC).", "phonopy, phonon density of states from given force constants (18 atoms): 3 s on 4 vCPUs (AMD EPYC).", "phonopy, phonon dispersion from given force constants (18 atoms): 1 s on 4 vCPUs (AMD EPYC).", "Together these used 19 vCPU-hours."]}}